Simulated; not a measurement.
{"formula": "La2Be2GeO7", "space_group": "P-42_1m", "property": "electric field gradients and quadrupole couplings", "method": {"name": "r²SCAN", "program": "dft", "known_error": "In our tests on 74 crystals, 83 quadrupole couplings of various elements lay typically 10% from the measured ones, and within 25% four times in five, though small ones can be far off."}, "notes": ["The gradients are for atoms at rest. Vzz is the tensor's principal value of largest size. A coupling is the size of eQVzz/h, for the isotope's tabulated quadrupole moment Q (Stone, IAEA, INDC(NDS)-0833, 2021). A site's number counts its element's sites in the structure's order.", "The remaining notes are on the crystal's structure and ground state.", "The gap in r²SCAN is typically 20 to 30% too narrow, by our tests."], "caution": "Some of these results are doubtful; see the notes after them.", "structure": {"cell": {"a": 7.682, "c": 4.959}, "sites": [["La", "4e", 0.1608, 0.6608, 0.498], ["Be", "4e", 0.3672, 0.8672, 0.0372], ["Ge", "2a", 0, 0, 0], ["O", "2c", 0, 0.5, 0.8357], ["O", "4e", 0.3577, 0.8577, 0.7191], ["O", "8f", 0.077, 0.1735, 0.803]], "relaxed_in": "r²SCAN", "starting_structure": "a measured one from the Crystallography Open Database"}, "values": {"sites": {"La": {"Vzz_1e21_V_per_m2": -18.0, "asymmetry": 0.1, "Vzz_axis": "at 39° to its shortest bond (to O)", "isotope": "139La", "quadrupole_coupling_size_MHz": 89.8, "highest_NQR_line_MHz": 19.2}, "Be": {"Vzz_1e21_V_per_m2": -0.47, "asymmetry": 0.59, "isotope": "9Be", "quadrupole_coupling_size_MHz": 0.606, "highest_NQR_line_MHz": 0.32}, "Ge": {"Vzz_1e21_V_per_m2": 3.04, "asymmetry": 0.0, "isotope": "73Ge", "quadrupole_coupling_size_MHz": 14.4, "highest_NQR_line_MHz": 2.4}, "O1": {"Vzz_1e21_V_per_m2": -1.15, "asymmetry": 0.66, "isotope": "17O", "quadrupole_coupling_size_MHz": 0.713, "highest_NQR_line_MHz": 0.199}, "O2": {"Vzz_1e21_V_per_m2": -1.62, "asymmetry": 0.85, "isotope": "17O", "quadrupole_coupling_size_MHz": 1.0, "highest_NQR_line_MHz": 0.272}, "O3": {"Vzz_1e21_V_per_m2": 8.28, "asymmetry": 0.29, "isotope": "17O", "quadrupole_coupling_size_MHz": 5.12, "highest_NQR_line_MHz": 1.51}}}, "ground_state": {"method": "r²SCAN", "program": "dft", "energy_above_hull_meV_per_atom": 0, "magnetic_order": "none"}, "notes_on_the_results": {"notes": ["Among the atoms of La, Vzz lies along 4 different directions.", "Where the asymmetry is near 1, Vzz's sign and axis say little."]}, "run_times": {"this_property": ["r²SCAN single point with electric field gradients (24 atoms, 128 k-points): 29 s on 4 vCPUs (AMD EPYC)."]}}